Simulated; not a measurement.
{"formula": "Cu2Hg2SF6", "space_group": "Fd-3m", "property": "plasma frequency and Fermi velocity", "method": {"name": "r²SCAN", "program": "The DFT code and BoltzTraP2 26.3.1", "known_error": "In our tests on 28 metals, its plasma frequencies missed the measured ones by 13% in the median and were mostly too high, most of all in the magnets Fe and FeSn, at 1.7 and 2.6 times the measured."}, "notes": ["BoltzTraP2 interpolated the bands from 35 irreducible k-points. The sums over the Fermi surface are at 300 K, without spin–orbit coupling. The plasma frequency is Drude's, unscreened. All electrons are taken to have one mean free path λ, which isn't calculated. Correlations that make electrons heavier are left out.", "These are the figures of the magnetic order that is given, and can change much with that order.", "The remaining notes are on the crystal's structure and ground state.", "Without a U, r²SCAN can turn an insulating oxide or halide with moments into a metal.", "r²SCAN can give a metal moments that are too large, or that the real one lacks, and can choose the wrong order."], "caution": "The crystal's structure or ground state is in some doubt; see the notes after the results.", "structure": {"origin_choice": 2, "cell": {"a": 10.74}, "sites": [["Cu", "16c", 0, 0, 0], ["Hg", "16d", 0.5, 0.5, 0.5], ["S", "8b", 0.375, 0.375, 0.375], ["F", "48f", 0.3174, 0.125, 0.125]], "relaxed_in": "r²SCAN", "starting_structure": "a measured one from the Crystallography Open Database"}, "values": {"plasma_frequency_eV": 1.16, "rms_fermi_velocity_1e5_m_per_s": 1.61, "resistivity_times_mean_free_path_1e-16_ohm_m2": 61.0, "spin_polarisation_of_current_percent": -100}, "ground_state": {"method": "r²SCAN", "program": "dft", "energy_above_hull_meV_per_atom": 7, "magnetic_order": "ferromagnetic", "kind_of_order_is_decided_in_this_method": false}, "notes_on_the_results": {"notes": ["The mean plasma frequency is 0.00 eV for the majority spin and 1.16 eV for the minority spin, which add in squares. In these sums the two spins have 0.00 and 0.28 states per eV and atom. With one relaxation time, the current's spin polarisation is 100%, in favour of the minority spin.", "The remaining notes are on the crystal's structure and ground state.", "The magnetic order is undecided, since the lowest states are too close to rank with confidence.", "The Cu ions lie on a symmetry axis and, by a rough count from the net moment, may have their d level partly filled, and no run started from a Jahn–Teller distortion that alternates from ion to ion. So r²SCAN could have missed a gap that needs such a distortion, or an order of the orbitals or charges."]}, "run_times": {"this_property": ["r²SCAN single point with band energies, 3 runs (22 atoms, 8×8×8 k-mesh, spin-polarised): from 19 s (bands at 16 k-points) to 70 s (bands at 320 k-points) on 16 vCPUs (AMD EPYC), summing to 1.8 min.", "BoltzTraP2, band interpolation and Boltzmann transport, 2 runs (22 atoms, 9 bands): 4 s (35 irreducible k-points) and 5 s (16 irreducible k-points) on 4 vCPUs (AMD EPYC).", "Together these used 30 vCPU-minutes."]}}